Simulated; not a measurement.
{"formula": "AgAlSe2", "space_group": "R-3m", "property": "surface energy and band edges", "of": {"face": "(0 1 -1 8)", "termination": "Se, with AgAl at 0.30 Å beneath it as cut"}, "method": {"name": "r²SCAN on a slab, with HSE06 for the band edges that are marked so", "program": "dft", "known_error": "In our tests on ten faces, ionisation energies were on average 0.4 eV off in HSE06 and 0.8 in r²SCAN, and up to 1.1 and 1.7 too low (MgO), and seven faces' affinities 0.3 and 0.4 eV off on average, and up to 0.9 and 1.2; the surface energy is untested."}, "notes": ["The cut breaks 4.6 Ag–Se (2.47 Å) and 4.6 Al–Se (2.55 Å) bonds per nm², for the two new faces together.", "The slab is bare and stoichiometric. A learned potential (PET-OMat) chose its cut and starting positions, from which r²SCAN relaxed it, with its middle held. A reconstruction may have been missed.", "The remaining notes are on the crystal's structure and ground state.", "r²SCAN puts Cu's and Ag's filled d levels too high, so such a compound's gap is typically 0.6 to 1.1 eV too narrow, and can close."], "caution": "Some of these results are doubtful; see the notes after them.", "structure": {"cell": {"a": 3.737, "c": 22.996}, "sites": [["Ag", "3a", 0, 0, 0], ["Al", "3b", 0, 0, 0.5], ["Se", "6c", 0, 0, 0.1075]], "relaxed_in": "r²SCAN", "starting_structure": "a calculated one from the Alexandria database", "slab": {"atoms": 80, "thickness_A": 21.5, "surface_cell": {"a": 7.47, "b": 12.13, "gamma": 72.1}}}, "values": {"surface_energy_J_per_m2": 0.32, "ionisation_energy_eV": 6.29, "electron_affinity_eV": 4.93, "ionisation_energy_hse06_eV": 6.59, "electron_affinity_hse06_eV": 4.81, "gap_at_face_eV": 1.35, "tensile_surface_stress_averaged_over_directions_N_per_m": 1.2, "outer_atoms_move_out_from_slab_middle_A": {"Se": {"least": 0.1, "greatest": 0.68}}}, "ground_state": {"method": "r²SCAN", "program": "dft", "energy_above_hull_meV_per_atom": 104, "magnetic_order": "none"}, "notes_on_the_results": {"notes": ["Relaxing forms new Ag–Se bonds of 2.53 Å in place of severed ones, and doubles the face's cell.", "It moves Se atoms by up to 1.6 Å, so the values are of a face that has rearranged, and may no longer end as it was cut.", "The remaining notes are on the crystal's structure and ground state.", "The crystal lies 104 meV per atom above another structure of this formula, a measured one (COD 1509160) in space group I-42d."]}, "run_times": {"this_property": ["The learned potential PET-OMat, first guess at the structure, which DFT may not use (4 atoms): 14 s on 4 vCPUs (AMD EPYC).", "The learned potential PET-OMat, screening and relaxations of candidate slabs, 3 runs (at most 128 atoms): from 72 s (1 face) to 5.4 min (12 faces) on 16 vCPUs (AMD EPYC), summing to 8.5 min.", "r²SCAN relaxation in a fixed cell, 5 runs (cell with vacuum): from 20 s (20 atoms, 15 k-points, 8 steps) to 2.6 min (80 atoms, 6 k-points, 9 steps) on 16 vCPUs (Intel Xeon), summing to 7.9 min.", "r²SCAN single point, 4 runs: from 14 s (4 atoms, 144 k-points) to 56 s (20 atoms, 18 k-points, cell with vacuum) on 4 vCPUs (Intel Xeon), summing to 1.9 min.", "r²SCAN single point, 6 runs (cell with vacuum): from 16 s (48 atoms, 4 k-points) to 85 s (80 atoms, 6 k-points) on 16 vCPUs (Intel Xeon), summing to 3.9 min.", "r²SCAN single point with band energies, 2 runs (bands at 17 k-points, cell with vacuum): 2.0 min (64 atoms, 9 k-points) and 4.7 min (80 atoms, 6 k-points) on 16 vCPUs (Intel Xeon).", "r²SCAN single point with band energies, 2 runs (4 atoms, bands at 1 k-point): 7 s (100 k-points) and 8 s (196 k-points) on 4 vCPUs (Intel Xeon).", "HSE06 single point with band energies (4 atoms, 196 k-points, bands at 5 k-points): 16 s on 16 vCPUs (AMD EPYC).", "HSE06 single point, 2 runs (cell with vacuum): 58 s (56 atoms, 2 k-points) and 3.3 min (48 atoms, 4 k-points) on 16 vCPUs.", "Together these used 8.6 vCPU-hours.", "These runs were for 3 cuts of its faces together."]}}